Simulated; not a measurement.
{"formula": "Sn(SeO3)2", "space_group": "Pa-3", "property": "spin–orbit splittings at the band edges", "method": {"name": "r²SCAN with spin–orbit coupling", "program": "dft", "known_error": "In our tests on 11 semiconductors with no atom heavier than tellurium, r²SCAN's split-off energies were typically 5% under the measured ones (in Carrier and Wei, arXiv:cond-mat/0403409), while its gaps are usually too narrow, and its spin splittings have had only one test against measurement (Sakano et al., arXiv:1205.3005)."}, "notes": ["The bands, and so the gap, were made self-consistent with spin–orbit coupling, with no atom moved.", "The crystal has an inversion, which with time reversal keeps every level twofold, so no band's spins are split.", "Coordinates of k are in the reciprocal axes of the conventional cell.", "The remaining notes are on the crystal's structure and ground state.", "The gap in r²SCAN is typically 20 to 30% too narrow, by our tests."], "structure": {"cell": {"a": 8.226}, "sites": [["Sn", "4a", 0, 0, 0], ["Se", "8c", 0.3332, 0.3332, 0.3332], ["O", "24d", 0.0332, 0.7446, 0.465]], "relaxed_in": "r²SCAN", "starting_structure": "a calculated one from the Materials Project"}, "values": {"r²SCAN_gap_without_the_coupling_eV": 3.69, "r²SCAN_gap_with_the_coupling_eV": 3.69, "valence_top_at": "near k = (0.33, 0.33, 0.33)", "conduction_bottom_at": "Γ", "valence_spin_splitting_meV": 0, "valence_spin_splitting_coefficient_α_eV_Å": 0, "conduction_spin_splitting_meV": 0, "conduction_spin_splitting_coefficient_α_eV_Å": 0}, "ground_state": {"method": "r²SCAN", "program": "dft", "energy_above_hull_meV_per_atom": 0, "magnetic_order": "none"}, "notes_on_the_results": {"notes": ["Without the coupling, neither edge is a threefold level that lies clear of the other bands, so no split-off energy is given."]}, "run_times": {"this_property": ["r²SCAN+SOC single point with band energies (36 atoms, 3×3×3 k-mesh, with a search for the band edges over many further k-points): 22 s on 16 vCPUs (AMD EPYC)."]}}